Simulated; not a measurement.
{"material": "amorphous SiO₂/largely crystalline HfO₂ with an oxide layer of 75% Ta and 25% Zr", "family": "dipole layers between amorphous silica and largely crystalline hafnia", "design": {"dopant": "Zr", "codopant": "Ta", "share": 75}, "added_cations_1e14_per_cm2": {"Ta": 5.44, "Zr": 1.81}, "method": "Learned potentials made this structure. NEP89 quenched the two films, and PET-MAD relaxed them, and then, with every mass set to 25 u, melted the middle of the stack at 5000 K, held it at 3200 K for 4.5 ps, cooled it to 1400 K in 9 ps and then to 100 K, and relaxed it. r²SCAN at 500 eV (PAW, Γ point, dipole correction) then relaxed it for up to 12 steps, towards 0.12 eV/Å. Atoms tagged 0 stayed where the potentials put them, and those tagged 2 moved as one body. The undoped stacks' and crystalline oxides' values were calculated beforehand in the DFT code, with the same PAW files. A threshold shift is the vacuum step of a blank, which is the same stack with a layer of HfO₂, less this stack's.", "check_against_measurements": "This method missed its check: for six elements, differences between mean shifts were 0.32 V off, where 0.25 was allowed and predicting no change gives 0.44. That supports a large change's direction, and not its size. The other quantities are unchecked. No measured shift was compared for Zr.", "limits": "There is no silicon channel, gate metal or fixed charge, and the layer was put at the interface by hand. The potentials have no explicit long-range electrostatics. PET-MAD's energies favour large dipoles more than r²SCAN's do, so it probably exaggerates differences between layers. The slab's free faces can set its gap. The melt's height is fixed by an assumed volume for each oxide, which the added thickness mostly repeats.", "note": "This is one small glass. Its step scatters from glass to glass by 0.6 to 1.2 V, depending on the layer, so only the mean of many is a prediction. A state's shares are as the DFT code divides it among the atoms, and another division would give other shares.", "zero_of_the_shifts": "The blank only adds HfO₂ to HfO₂, which should shift nothing, yet its vacuum step lies 0.26 ± 0.05 V from that of the stack with no layer, for an unknown cause. So the zero of these shifts is unsure by about that much, and those from the blank were mostly more negative than the measured ones. This layer's mean shift is negative from the blank and positive from the stack with no layer, so the calculation doesn't show which way it moves a threshold.", "threshold_shift_of_all_cells_V": {"mean": -0.092, "standard_error": 0.071, "cells": 126, "mean_from_the_stack_with_no_layer": 0.18}, "r2SCAN": {"vacuum_step_hafnia_less_silica_eV": -1.108, "slab_gap_eV": 4.497, "highest_filled_state_shares": {"Si": 0.0, "O": 0.95, "Hf": 0.04, "Ta": 0.0, "Zr": 0.0}, "lowest_empty_state_shares": {"Si": 0.02, "O": 0.36, "Hf": 0.02, "Ta": 0.57, "Zr": 0.03}, "threshold_shift_V": -0.288, "largest_force_left_eV_per_angstrom": 0.082, "dopants": {"Ta": {"effective_coordination_number": 4.63, "oxygen_bond_angstrom": 1.896, "share_of_its_oxygens_on_Si": 0.65, "share_of_its_oxygens_on_Hf": 0.15}, "Zr": {"effective_coordination_number": 6.41, "oxygen_bond_angstrom": 2.135, "share_of_its_oxygens_on_Si": 0.14, "share_of_its_oxygens_on_Hf": 0.64}}, "Si_O_Si_bridges": 38, "oxygens_on_one_Si": 20, "O_O_bonds": 0}, "structure_from_the_learned_potentials": {"cell_angstrom": [10.5, 10.5, 29.0], "elements": "Si O O Si O O O O O O O O O O Si O O O O Si O Si O Si O O O Si O O Si O Si Si O O O O O Si O O Si Si Si Si Si O O O O O O Si Si O O O Si Si Si Si O O O O O O Si Si O O O O Hf O O Hf Hf O O Hf O O O O O Hf Hf O O Hf Hf O O Hf O O O O O Hf O O O Hf Hf Hf O O Hf O O O Hf O O O O O O O O Hf O Hf Hf Hf Hf O O O O O O O O Hf Hf Hf Hf O O O Ta Ta O Zr O O O O Ta O O O Ta O Ta O O O O O Ta O Zr O O O O", "tags": "100111110011010010000000101011011001100100010100000110010011110011111001221221222221111112221121211121212221121212221122112211212111221212221111111111111111111111111111111", "positions_angstrom": [[5.971, 5.974, 9.556], [6.033, 1.217, 6.121], [3.886, 8.082, 8.437], [4.775, 5.674, 12.246], [0.527, 2.998, 11.039], [2.575, 0.357, 14.119], [10.328, 0.817, 9.404], [6.882, 4.795, 10.124], [4.447, 2.524, 7.847], [1.002, 2.716, 5.084], [1.932, 4.996, 15.436], [6.028, 6.252, 13.047], [8.086, 0.843, 7.807], [1.527, 7.648, 9.603], [3.244, 1.565, 8.377], [6.092, 9.52, 7.653], [0.796, 5.935, 11.655], [9.304, 9.105, 7.856], [6.905, 5.936, 5.849], [1.547, 9.244, 5.688], [5.449, 5.414, 8.1], [9.769, 4.477, 8.317], [0.288, 3.91, 7.216], [2.596, 6.413, 5.811], [6.905, 7.332, 9.581], [10.462, 9.365, 5.409], [8.239, 9.714, 10.001], [6.982, 0.121, 6.823], [9.718, 6.173, 16.533], [4.765, 6.146, 10.675], [2.14, 1.703, 5.699], [7.07, 2.386, 10.968], [8.903, 5.621, 15.263], [4.805, 9.402, 8.624], [7.857, 9.764, 5.755], [8.882, 3.395, 9.142], [1.075, 0.611, 11.722], [8.753, 5.523, 7.626], [1.642, 5.239, 5.213], [1.366, 3.444, 15.273], [5.622, 3.816, 5.948], [9.032, 7.354, 5.792], [8.516, 5.862, 6.062], [8.122, 8.128, 10.353], [4.952, 2.414, 6.297], [0.937, 1.556, 10.424], [9.152, 8.893, 6.22], [4.192, 6.049, 5.791], [2.104, 0.169, 5.147], [2.278, 7.878, 5.106], [9.487, 4.816, 5.201], [2.453, 1.743, 9.784], [9.52, 7.369, 10.164], [5.515, 5.344, 6.464], [2.284, 7.912, 8.188], [5.201, 9.471, 10.186], [2.138, 6.531, 7.366], [2.01, 1.713, 7.335], [9.064, 10.449, 8.799], [1.924, 10.201, 12.725], [0.424, 6.603, 10.189], [7.945, 3.651, 10.448], [3.814, 0.082, 8.215], [1.738, 9.137, 7.291], [0.253, 5.291, 9.29], [7.269, 3.128, 13.462], [3.515, 6.134, 13.207], [2.639, 2.609, 15.747], [4.679, 9.793, 11.686], [0.465, 4.179, 5.626], [3.65, 2.209, 5.349], [5.45, 8.925, 12.787], [7.332, 10.038, 23.85], [2.084, 3.027, 23.867], [7.523, 8.394, 19.681], [2.084, 10.032, 23.855], [4.528, 6.524, 23.916], [2.266, 8.254, 19.762], [5.957, 3.027, 22.376], [9.772, 3.031, 23.913], [7.332, 3.034, 23.843], [0.712, 10.032, 22.383], [9.773, 6.534, 23.907], [6.28, 4.931, 18.265], [8.794, 9.964, 20.136], [2.73, 10.242, 16.556], [3.982, 1.388, 18.152], [5.023, 3.194, 18.531], [7.524, 4.999, 19.775], [2.084, 6.534, 23.866], [4.528, 3.022, 23.911], [0.714, 3.034, 22.392], [2.417, 4.769, 19.825], [10.443, 10.081, 16.319], [10.097, 4.782, 22.098], [4.834, 9.931, 18.442], [2.12, 8.28, 21.903], [1.159, 4.815, 18.238], [6.146, 9.99, 20.243], [7.906, 4.398, 15.764], [7.368, 8.282, 21.898], [10.313, 6.326, 18.418], [10.095, 8.283, 22.092], [0.976, 6.459, 20.259], [2.123, 4.784, 21.91], [8.626, 8.282, 23.48], [3.376, 1.275, 23.488], [7.6, 1.093, 19.815], [3.495, 6.535, 19.994], [7.37, 4.79, 21.894], [2.458, 1.308, 19.796], [4.527, 10.024, 23.914], [1.018, 3.037, 20.197], [9.773, 10.032, 23.906], [8.623, 1.282, 23.477], [7.367, 1.283, 21.892], [3.797, 4.737, 18.263], [6.202, 6.619, 20.22], [10.096, 1.285, 22.093], [4.84, 1.275, 22.092], [3.625, 8.238, 18.207], [9.17, 4.378, 18.869], [4.846, 4.778, 22.101], [3.376, 8.274, 23.489], [6.522, 3.012, 20.073], [4.841, 6.567, 18.42], [8.624, 4.782, 23.48], [7.347, 10.107, 16.496], [5.958, 10.028, 22.381], [1.156, 1.254, 18.274], [7.357, 9.314, 14.691], [0.983, 10.042, 20.237], [2.12, 1.287, 21.904], [4.844, 8.276, 22.098], [9.146, 1.561, 18.643], [7.334, 6.533, 23.86], [7.928, 1.423, 15.816], [0.714, 6.533, 22.389], [5.963, 6.528, 22.386], [3.379, 4.775, 23.494], [0.044, 3.009, 18.237], [6.577, 0.766, 18.173], [3.453, 10.034, 19.957], [3.617, 3.018, 20.084], [6.977, 7.915, 13.502], [1.44, 9.606, 15.391], [7.977, 8.11, 11.973], [3.981, 1.196, 15.814], [5.324, 10.176, 16.358], [8.505, 9.135, 17.842], [5.434, 2.846, 16.528], [8.852, 4.25, 11.649], [0.066, 4.337, 12.406], [4.907, 0.904, 11.843], [9.822, 5.124, 14.001], [5.35, 1.857, 14.264], [6.93, 2.86, 15.324], [0.711, 8.207, 18.376], [5.795, 2.46, 12.442], [4.773, 4.012, 12.224], [8.697, 6.753, 19.577], [0.117, 3.167, 16.237], [2.016, 7.777, 15.51], [1.085, 3.278, 13.669], [3.094, 6.35, 15.067], [3.091, 9.504, 11.842], [10.256, 10.138, 18.526], [6.148, 8.267, 18.179], [0.905, 9.227, 13.516], [4.486, 6.403, 16.224], [7.98, 6.793, 14.665]]}, "structure_after_r2SCAN": {"cell_angstrom": [10.5, 10.5, 29.0], "elements": "Si O O Si O O O O O O O O O O Si O O O O Si O Si O Si O O O Si O O Si O Si Si O O O O O Si O O Si Si Si Si Si O O O O O O Si Si O O O Si Si Si Si O O O O O O Si Si O O O O Hf O O Hf Hf O O Hf O O O O O Hf Hf O O Hf Hf O O Hf O O O O O Hf O O O Hf Hf Hf O O Hf O O O Hf O O O O O O O O Hf O Hf Hf Hf Hf O O O O O O O O Hf Hf Hf Hf O O O Ta Ta O Zr O O O O Ta O O O Ta O Ta O O O O O Ta O Zr O O O O", "tags": "100111110011010010000000101011011001100100010100000110010011110011111001221221222221111112221121211121212221121212221122112211212111221212221111111111111111111111111111111", "positions_angstrom": [[5.986, 5.967, 9.536], [6.033, 1.217, 6.121], [3.886, 8.082, 8.437], [4.728, 5.552, 12.158], [0.541, 3.004, 10.939], [2.578, 0.275, 14.015], [10.335, 0.805, 9.366], [6.929, 4.821, 10.117], [4.447, 2.524, 7.847], [1.002, 2.716, 5.084], [1.949, 4.936, 15.36], [5.994, 6.069, 12.983], [8.086, 0.843, 7.807], [1.518, 7.654, 9.596], [3.244, 1.565, 8.377], [6.092, 9.52, 7.653], [0.776, 5.947, 11.64], [9.304, 9.105, 7.856], [6.905, 5.936, 5.849], [1.547, 9.244, 5.688], [5.449, 5.414, 8.1], [9.769, 4.477, 8.317], [0.288, 3.91, 7.216], [2.596, 6.413, 5.811], [6.903, 7.33, 9.514], [10.462, 9.365, 5.409], [8.239, 9.708, 9.996], [6.982, 0.121, 6.823], [9.671, 6.065, 16.446], [4.752, 6.097, 10.617], [2.14, 1.703, 5.699], [7.028, 2.349, 10.822], [8.878, 5.475, 15.184], [4.805, 9.402, 8.624], [7.857, 9.764, 5.755], [8.881, 3.376, 9.102], [1.048, 0.606, 11.677], [8.753, 5.523, 7.626], [1.642, 5.239, 5.213], [1.411, 3.382, 15.162], [5.622, 3.816, 5.948], [9.032, 7.354, 5.792], [8.516, 5.862, 6.062], [8.106, 8.116, 10.312], [4.952, 2.414, 6.297], [0.939, 1.546, 10.381], [9.152, 8.893, 6.22], [4.192, 6.049, 5.791], [2.104, 0.169, 5.147], [2.278, 7.878, 5.106], [9.487, 4.816, 5.201], [2.469, 1.73, 9.782], [9.509, 7.37, 10.135], [5.515, 5.344, 6.464], [2.284, 7.912, 8.188], [5.229, 9.396, 10.174], [2.138, 6.531, 7.366], [2.01, 1.713, 7.335], [9.06, 10.446, 8.793], [1.895, 10.151, 12.636], [0.415, 6.611, 10.179], [7.941, 3.622, 10.406], [3.814, 0.082, 8.215], [1.738, 9.137, 7.291], [0.251, 5.297, 9.28], [7.297, 2.924, 13.334], [3.454, 6.014, 13.081], [2.69, 2.553, 15.634], [4.641, 9.665, 11.657], [0.465, 4.179, 5.626], [3.65, 2.209, 5.349], [5.328, 8.724, 12.758], [7.364, 9.946, 23.702], [2.116, 2.935, 23.719], [7.546, 8.302, 19.539], [2.116, 9.94, 23.707], [4.559, 6.432, 23.768], [2.29, 8.159, 19.62], [5.988, 2.936, 22.228], [9.803, 2.939, 23.765], [7.363, 2.943, 23.695], [0.743, 9.941, 22.236], [9.805, 6.442, 23.759], [6.306, 4.839, 18.119], [8.813, 9.881, 19.999], [2.706, 10.162, 16.434], [3.999, 1.288, 18.027], [5.041, 3.117, 18.394], [7.547, 4.909, 19.631], [2.115, 6.442, 23.718], [4.559, 2.93, 23.763], [0.745, 2.942, 22.244], [2.442, 4.682, 19.676], [10.415, 9.994, 16.213], [10.128, 4.69, 21.95], [4.837, 9.834, 18.318], [2.152, 8.188, 21.756], [1.175, 4.727, 18.099], [6.162, 9.888, 20.097], [7.931, 4.209, 15.647], [7.4, 8.19, 21.751], [10.328, 6.236, 18.302], [10.126, 8.192, 21.944], [1.007, 6.367, 20.117], [2.155, 4.693, 21.763], [8.658, 8.191, 23.333], [3.408, 1.183, 23.341], [7.619, 1.001, 19.67], [3.527, 6.441, 19.847], [7.402, 4.698, 21.746], [2.478, 1.219, 19.652], [4.558, 9.933, 23.766], [1.041, 2.943, 20.047], [9.805, 9.941, 23.758], [8.655, 1.19, 23.33], [7.398, 1.191, 21.744], [3.817, 4.656, 18.103], [6.222, 6.541, 20.058], [10.127, 1.194, 21.946], [4.872, 1.184, 21.944], [3.645, 8.145, 18.07], [9.197, 4.285, 18.756], [4.877, 4.687, 21.953], [3.407, 8.182, 23.341], [6.542, 2.914, 19.92], [4.871, 6.476, 18.271], [8.655, 4.69, 23.333], [7.326, 9.916, 16.414], [5.989, 9.936, 22.233], [1.175, 1.164, 18.136], [7.295, 9.139, 14.604], [1.005, 9.951, 20.092], [2.152, 1.195, 21.756], [4.875, 8.184, 21.95], [9.162, 1.476, 18.509], [7.365, 6.442, 23.712], [7.942, 1.204, 15.675], [0.746, 6.441, 22.241], [5.994, 6.437, 22.238], [3.41, 4.684, 23.346], [0.062, 2.913, 18.104], [6.611, 0.626, 18.033], [3.467, 9.94, 19.826], [3.641, 2.936, 19.936], [6.912, 7.748, 13.434], [1.409, 9.521, 15.282], [7.899, 8.041, 11.918], [3.978, 1.09, 15.701], [5.302, 10.07, 16.233], [8.547, 8.988, 17.735], [5.486, 2.703, 16.432], [8.854, 4.172, 11.623], [0.088, 4.304, 12.341], [4.927, 0.761, 11.823], [9.846, 5.027, 13.952], [5.339, 1.791, 14.17], [6.961, 2.658, 15.209], [0.743, 8.113, 18.238], [5.786, 2.359, 12.326], [4.732, 3.898, 12.095], [8.714, 6.654, 19.457], [0.153, 3.069, 16.103], [1.988, 7.7, 15.386], [1.15, 3.23, 13.553], [3.092, 6.29, 14.946], [3.038, 9.445, 11.727], [10.272, 10.046, 18.402], [6.184, 8.195, 17.995], [0.861, 9.18, 13.407], [4.51, 6.348, 16.07], [7.939, 6.626, 14.57]]}, "run_times": ["melt and quench of 2 cells with the learned potential PET-MAD, 64 runs (171 atoms): 2,105 to 7,622 s each on 4 vCPUs (AMD EPYC, Intel Xeon).", "r²SCAN relaxation, 127 runs (171 atoms): 131 to 678 s each on 16 vCPUs (AMD EPYC, Intel Xeon).", "HSE06 single point, 4 runs (171 atoms): 549 to 724 s each on 16 vCPUs (AMD EPYC)."]}